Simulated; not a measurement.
{"formula": "Sr3Pd4Si2", "space_group": "C2/m", "property": "Bader charges", "method": {"name": "r²SCAN, with Bader's analysis of the density", "program": "our DFT code", "known_error": "In our tests on over 100 crystals, our DFT code's and VASP's mean charges of an element differed by 0.01 e in the median, and by about 0.3 e at most, in perchlorates, where our DFT code's match a calculation with all the electrons."}, "notes": ["Sites are numbered by element in the order of the structure's list, and are given only where an element's atoms differ by 0.05 e or more.", "A Bader charge is not an oxidation state: in a salt it's usually smaller, and in an alloy it also counts how the atoms share the space.", "Our own script averages the atoms' charges, and gives any maximum of the density on a bond between two like atoms of a non-metal or metalloid to those atoms.", "Electrons between the atoms, as in an electride, count as an atom's unless the density has a maximum there."], "values": {"mean_charges_e": {"Sr": 1.35, "Pd": -0.96, "Si": -0.11}, "charges_of_unlike_sites_e": {"Sr1": 1.4, "Sr2": 1.33, "Pd1": -1.07, "Pd2": -0.85}, "mean_basin_volumes_Å3": {"Sr": 19.9, "Pd": 24.6, "Si": 21.8}}, "structure": {"cell": {"a": 11.1, "b": 4.242, "c": 8.773, "beta": 102.39}, "sites": [["Sr", "2a", 0, 0, 0], ["Sr", "4i", 0.3815, 0, 0.6156], ["Pd", "4i", 0.097, 0, 0.6474], ["Pd", "4i", 0.2711, 0, 0.9152], ["Si", "4i", 0.3177, 0, 0.2095]], "relaxed_in": "r²SCAN", "starting_structure": "a calculated one from the Alexandria database"}, "ground_state": {"method": "r²SCAN", "program": "our DFT code", "energy_above_hull_meV_per_atom": 47, "magnetic_order": "none"}, "notes_on_the_results": {"notes": ["The remaining notes are on the crystal's structure and ground state.", "Another structure of this formula, one from Alexandria in space group C2/m too but with its atoms arranged differently, lies 14 meV per atom below the crystal."]}, "run_times": {"this_property": ["Our DFT code, r²SCAN single point with Bader charges (9 atoms, 480 k-points): 14 s on 16 vCPUs (Intel Xeon)."]}}